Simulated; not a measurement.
{"formula": "KTlGa2I4", "space_group": "P2/m", "property": "electric field gradients and quadrupole couplings", "method": {"name": "r²SCAN+rVV10", "program": "dft", "known_error": "In our tests on 74 crystals, 83 quadrupole couplings of various elements lay typically 10% from the measured ones, and within 25% four times in five, though small ones can be far off."}, "notes": ["The gradients are for atoms at rest. Vzz is the tensor's principal value of largest size. A coupling is the size of eQVzz/h, for the isotope's tabulated quadrupole moment Q (Stone, IAEA, INDC(NDS)-0833, 2021). A site's number counts its element's sites in the structure's order.", "Spin–orbit coupling is left out, which can move the gradients at and beside Tl and I. In our tests it moved some heavy elements' by next to nothing, and Bi's in Bi₂Se₃ by over half.", "We haven't compared a gradient at Tl with measurement, so the known error doesn't cover it.", "The remaining notes are on the crystal's structure and ground state.", "Without spin–orbit coupling, the gap in r²SCAN+rVV10 of a halide of Tl or Pb is typically about 10% too narrow.", "With spin–orbit coupling a gap in r²SCAN+rVV10 is usually too narrow, so it needn't be nearer the real one than the gap without."], "values": {"sites": {"K": {"Vzz_1e21_V_per_m2": -0.4, "asymmetry": 0.01, "isotope": "39K", "quadrupole_coupling_size_MHz": 0.583, "highest_NQR_line_MHz": 0.292}, "Tl": {"Vzz_1e21_V_per_m2": -1.92, "asymmetry": 0.13}, "Ga1": {"Vzz_1e21_V_per_m2": 0.31, "asymmetry": 0.13, "isotope": "69Ga", "quadrupole_coupling_size_MHz": 1.3, "highest_NQR_line_MHz": 0.649}, "Ga2": {"Vzz_1e21_V_per_m2": 0.28, "asymmetry": 0.12, "isotope": "69Ga", "quadrupole_coupling_size_MHz": 1.16, "highest_NQR_line_MHz": 0.58}, "I1": {"Vzz_1e21_V_per_m2": -4.89, "asymmetry": 0.02, "Vzz_axis": "along its bonds to Ga and K", "isotope": "127I", "quadrupole_coupling_size_MHz": 81.3, "highest_NQR_line_MHz": 24.4}, "I2": {"Vzz_1e21_V_per_m2": 4.88, "asymmetry": 0.09, "Vzz_axis": "along its bonds to Ga and Tl", "isotope": "127I", "quadrupole_coupling_size_MHz": 81.2, "highest_NQR_line_MHz": 24.3}}}, "structure": {"cell": {"a": 8.247, "b": 4.755, "c": 8.322, "beta": 109.23}, "sites": [["K", "1a", 0, 0, 0], ["Tl", "1e", 0.5, 0.5, 0], ["Ga", "1f", 0, 0.5, 0.5], ["Ga", "1g", 0.5, 0, 0.5], ["I", "2m", 0.2423, 0, 0.7312], ["I", "2n", 0.2547, 0.5, 0.2681]], "relaxed_in": "r²SCAN+rVV10", "starting_structure": "a calculated one from the Alexandria database"}, "ground_state": {"method": "r²SCAN+rVV10", "program": "dft", "energy_above_hull_meV_per_atom": 108, "magnetic_order": "none"}, "notes_on_the_results": {"notes": ["By Löwdin's projections, I1's p orbital along the axis of Vzz holds 1.80 electrons, and the two across it 1.73 each on average; I2's p orbital along the axis of Vzz holds 1.73 electrons, and the two across it 1.81 each on average. These counts move charge from anions to cations, so they compare only between sites with like neighbours, and to about 0.03 electron. In our tests an imbalance of under 0.2 electron followed the gradient poorly."]}, "run_times": {"this_property": ["r²SCAN+rVV10 single point with electric field gradients (8 atoms, 120 k-points): 34 s on 4 vCPUs (Intel Xeon).", "r²SCAN+rVV10 single point (8 atoms, 120 k-points): 43 s on 4 vCPUs (Intel Xeon).", "Together these used 5.1 vCPU-minutes."]}}